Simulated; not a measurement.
{"formula": "InSe3", "space_group": "P1", "property": "Bader charges", "method": {"name": "r²SCAN+rVV10, with Bader's analysis of the density", "program": "our DFT code", "known_error": "In our tests on over 100 crystals, our DFT code's and VASP's mean charges of an element differed by 0.01 e in the median, and by about 0.3 e at most, in perchlorates, where our DFT code's match a calculation with all the electrons."}, "notes": ["Sites are numbered by element in the order of the structure's list, and are given only where an element's atoms differ by 0.05 e or more.", "A Bader charge is not an oxidation state: in a salt it's usually smaller, and in an alloy it also counts how the atoms share the space.", "Our own script averages the atoms' charges, and gives any maximum of the density on a bond between two like atoms of a non-metal or metalloid to those atoms.", "The remaining notes are on the crystal's structure and ground state.", "The gap in r²SCAN+rVV10 is typically 20 to 30% too narrow, by our tests."], "structure": {"cell": {"a": 5.787, "b": 5.901, "c": 7.24, "alpha": 90.81, "beta": 93.73, "gamma": 104.61}, "sites": [["In", "1a", 0, 0, 0], ["In", "1a", 0.3507, 0.5969, 0.7395], ["Se", "1a", 0.0076, 0.5737, 0.946], ["Se", "1a", 0.4418, 0.2486, 0.9502], ["Se", "1a", 0.4413, 0.521, 0.4055], ["Se", "1a", 0.6388, 0.0351, 0.7521], ["Se", "1a", 0.8409, 0.7524, 0.4572], ["Se", "1a", 0.8791, 0.1167, 0.316]], "relaxed_in": "r²SCAN+rVV10", "starting_structure": "a calculated one from the Alexandria database"}, "values": {"mean_charges_e": {"In": 1.11, "Se": -0.37}, "charges_of_unlike_sites_e": {"Se1": -0.77, "Se2": -0.41, "Se3": -0.31, "Se4": -0.35, "Se5": -0.04, "Se6": -0.34}, "mean_basin_volumes_Å3": {"In": 21.2, "Se": 32.4}}, "ground_state": {"method": "r²SCAN+rVV10", "program": "our DFT code", "energy_above_hull_meV_per_atom": 118, "magnetic_order": "none"}, "notes_on_the_results": {"notes": ["The remaining notes are on the crystal's structure and ground state.", "Another structure of this formula, one from Alexandria in space group P1 too but with its atoms arranged differently, lies 56 meV per atom below the crystal."]}, "run_times": {"this_property": ["Our DFT code, r²SCAN+rVV10 single point with Bader charges (8 atoms, 180 k-points): 19 s on 16 vCPUs (AMD EPYC)."]}}